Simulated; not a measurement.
{"formula": "Y8SbP3Te4", "space_group": "R-3m", "property": "orbital make-up of the electronic states", "method": {"name": "r²SCAN+rVV10, with Löwdin's projections of the states", "program": "our DFT code", "known_error": "In our tests on 61 crystals, our DFT code and VASP agreed within 0.05 eV on a centre and 1 point on a share nine times in ten, but another choice of orbitals often changes a share by 10 to 60% of itself, and typically moves a centre by 0.1 eV, or by 0.3 for an early metal's d and 0.7 for a metal's p."}, "notes": ["Our DFT code projects the states on free atoms' orbitals, made orthogonal by Löwdin's method, and our own script averages over energy, so counts and shares are approximate.", "A shell's centre is the mean energy of the middle 80% of its filled states, over all its element's atoms, and its marks are the means around their 10% and 90% points. Its count includes its share of the bonds, so a formally empty shell has one too.", "Energies are from the Fermi level, and states are counted down to −17 eV. A shell may have gaps between its marks, so its centre is a mean and needn't be a level. Weight in a distant band can pull a mark far out, and the centre too.", "Densities of states are of both spins, and are converged to about 5%, except beside narrow peaks and in dips. Those at the Fermi level are averaged over about 0.1 eV, so beside a steep edge they take in its tail.", "The rest of the states lies in shells that aren't named, such as most elements' outer s, or in no orbital, as between the atoms. Most metals' empty p shells aren't projected on, so their neighbours' counts and shares take in part of that weight.", "The d shell of Y is wide enough to take in part of the neighbours' states, so its weight in the filled states and at the Fermi level can be too high.", "These states are calculated without spin–orbit coupling, which would split Sb 5p and Te 5p."], "values": {"filled_shells": {"Y 4d": {"electrons_per_atom": 2.1, "centre_eV": null, "lower_mark_eV": null, "upper_mark_eV": -0.4}, "Sb 5s": {"electrons_per_atom": 1.4, "centre_eV": -9.97, "lower_mark_eV": -10.0, "upper_mark_eV": -9.3}, "Sb 5p": {"electrons_per_atom": 3.8, "centre_eV": -2.98, "lower_mark_eV": -4.6, "upper_mark_eV": -2.1}, "P 3p": {"electrons_per_atom": 4.0, "centre_eV": -3.37, "lower_mark_eV": -4.6, "upper_mark_eV": -2.6}, "Te 5s": {"electrons_per_atom": 1.6, "centre_eV": -12.35, "lower_mark_eV": -12.9, "upper_mark_eV": -11.7}, "Te 5p": {"electrons_per_atom": 4.6, "centre_eV": -3.98, "lower_mark_eV": -5.3, "upper_mark_eV": -2.6}}, "states_at_the_fermi_level_per_eV_per_atom": 0.35, "mean_states_per_eV_per_atom_in_ranges_from_the_fermi_level": {"−1.5 to 0 eV": 0.17, "−0.3 to 0 eV": 0.37, "0 to 0.3 eV": 0.34, "0 to 1.5 eV": 0.48}, "shares_at_the_fermi_level_percent": {"Y 4d": 84, "Te 5p": 6, "P 3p": 3, "Sb 5p": 2, "the rest": 6}, "states_at_the_fermi_level_per_eV_per_atom_of_its_element": {"Y 4d": 0.58, "Sb 5s": 0.003, "Sb 5p": 0.083, "P 3p": 0.051, "Te 5s": 0.003, "Te 5p": 0.08}}, "structure": {"cell": {"a": 8.361, "c": 21.121}, "sites": [["Y", "6c", 0, 0, 0.2633], ["Y", "18h", 0.1585, 0.8415, 0.594], ["Sb", "3a", 0, 0, 0], ["P", "9e", 0.5, 0, 0], ["Te", "3b", 0, 0, 0.5], ["Te", "9d", 0.5, 0, 0.5]], "relaxed_in": "r²SCAN+rVV10", "starting_structure": "a calculated one from the Alexandria database"}, "ground_state": {"method": "r²SCAN+rVV10", "program": "our DFT code", "energy_above_hull_meV_per_atom": 29, "magnetic_order": "none"}, "notes_on_the_results": {"notes": ["Part of Y 4d lies far down, among the s bands, which pull its lower mark down to −9.0 eV, and can pull its centre too, which comes out at −3.38 eV, so neither is given as a value.", "Within 1.5 eV of the Fermi level the density of states, per eV and atom and averaged over about 0.1 eV, is highest (0.75) at the upper end of that range. Within 1.5 eV of the Fermi level it is lowest (0.011) at −1.35 eV."]}, "run_times": {"this_property": ["Our DFT code, r²SCAN+rVV10 single point with density of states (16 atoms, 5×5×5 k-mesh, 10×10×10 k-mesh for the density of states): 46 s on 16 vCPUs (AMD EPYC)."]}}